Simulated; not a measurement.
{"formula": "C8H7BF3K", "space_group": "Pca2_1", "property": "Bader charges", "method": {"name": "r²SCAN+rVV10, with Bader's analysis of the density", "program": "our DFT code", "known_error": "In our tests on over 100 crystals, our DFT code's and VASP's mean charges of an element differed by 0.01 e in the median, and by about 0.3 e at most, in perchlorates, where our DFT code's match a calculation with all the electrons."}, "notes": ["Sites are numbered by element in the order of the structure's list, and are given only where an element's atoms differ by 0.05 e or more.", "A Bader charge is not an oxidation state: in a salt it's usually smaller, and in an alloy it also counts how the atoms share the space.", "Our own script averages the atoms' charges, and gives any maximum of the density on a bond between two like atoms of a non-metal or metalloid to those atoms.", "The remaining notes are on the crystal's structure and ground state.", "The gap in r²SCAN+rVV10 is typically 20 to 30% too narrow, by our tests."], "structure": {"cell": {"a": 6.95, "b": 18.627, "c": 7.01}, "sites": [["K", "4a", 0.0643, 0.0756, -0.0245], ["B", "4a", 0.0318, 0.8967, -0.0155], ["C", "4a", 0.0025, 0.5557, 0.3133], ["C", "4a", 0.0167, 0.3052, 0.6608], ["C", "4a", 0.0334, 0.2345, 0.5715], ["C", "4a", 0.0766, 0.8241, 0.0951], ["C", "4a", 0.1206, 0.6775, 0.3003], ["C", "4a", 0.1298, 0.6086, 0.3754], ["C", "4a", 0.135, 0.4277, 0.6762], ["C", "4a", 0.1445, 0.3589, 0.6012], ["H", "4a", 0.01, 0.5019, 0.3722], ["H", "4a", 0.151, 0.2313, 0.4687], ["H", "4a", 0.1967, 0.8214, 0.1955], ["H", "4a", 0.221, 0.718, 0.3501], ["H", "4a", 0.236, 0.4682, 0.6285], ["H", "4a", 0.2367, 0.5964, 0.4835], ["H", "4a", 0.252, 0.3461, 0.4943], ["F", "4a", 0.061, 0.0507, 0.6054], ["F", "4a", 0.0986, 0.1143, 0.33], ["F", "4a", 0.1956, 0.9322, 0.9081]], "relaxed_in": "r²SCAN+rVV10", "starting_structure": "a measured one from the Crystallography Open Database"}, "values": {"mean_charges_e": {"K": 0.92, "B": 2.38, "C": -0.13, "H": 0.05, "F": -0.86}, "charges_of_unlike_sites_e": {"C1": -0.06, "C2": -0.02, "C3": -0.1, "C4": -0.66, "C5": -0.05, "C6": -0.05, "C7": -0.05, "C8": -0.05}, "mean_basin_volumes_Å3": {"K": 19.6, "B": 1.4, "C": 12.0, "H": 6.7, "F": 15.6}}, "ground_state": {"method": "r²SCAN+rVV10", "program": "our DFT code", "energy_above_hull_meV_per_atom": 142, "magnetic_order": "none"}, "notes_on_the_results": {"notes": ["The basins leave out 7% of the cell, where the density is under 0.001 electrons per bohr³."]}, "run_times": {"this_property": ["Our DFT code, r²SCAN+rVV10 single point with Bader charges (80 atoms, 50 k-points): 84 s on 16 vCPUs (AMD EPYC)."]}}